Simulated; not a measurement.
{"formula": "La6GaSn2", "space_group": "P-62m", "property": "magnetic ground state among collinear orders", "method": {"name": "r²SCAN", "program": "dft", "known_error": "On metals with no moment on V to Ni or in an f shell in our tests, it told rightly whether a magnet has a net moment or is an antiferromagnet in 4 of 7, gave moments to 7 of 18 that have no magnetic order, and made weak magnets' moments several times too large. Its competing phases and elements may have used one too. Put on one zero, their energies agreed within 0.13 meV per atom in nine of ten, but about one magnetic run in fifty ended in another state."}, "notes": ["The moments are spins alone, and a site's is that within a sphere whose radius is about 0.4 of its atom's shortest bond.", "A label such as La1 counts that element's sites, in the structure's order.", "The values with spin–orbit coupling rest on a further run, with no atom moved and the spins started along c. All the others leave it out.", "The polarisation is averaged over about 0.1 eV.", "r²SCAN can give a metal moments that are too large, or that the real one lacks, and can choose the wrong order."], "caution": "Some of these results are doubtful; see the notes after them.", "values": {"magnetic_order": "ferromagnetic", "kind_of_order_is_decided_in_this_method": true, "net_moment_μB_per_formula_unit": 5.0, "magnetisation_T": 0.19, "site_moments_μB": {"La1": 0.43, "La2": 0.3, "Ga": -0.11, "Sn": -0.07}, "spin_polarisation_at_fermi_level_percent": 98, "with_spin_orbit": {"sizes_of_spin_moments_μB": {"La": {"from": 0.3, "to": 0.43}}, "net_spin_moment_μB_per_formula_unit": 4.99}, "without_it_on_the_same_k_points": {"sizes_of_spin_moments_μB": {"La": {"from": 0.3, "to": 0.43}}, "net_spin_moment_μB_per_formula_unit": 4.99}, "list_of_orders": [{"order": "parallel spins", "energy_meV_per_magnetic_atom": 0}, {"order": "parallel spins (0.2 to 0.4 μB on only 5/6 of the La)", "energy_meV_per_magnetic_atom": 16.6}, {"order": "parallel spins (0.3 μB on only 5/6 of the La)", "energy_meV_per_magnetic_atom": 16.6}]}, "structure": {"cell": {"a": 8.704, "c": 4.603}, "sites": [["La", "3f", 0.4133, 0, 0], ["La", "3g", 0.7538, 0, 0.5], ["Ga", "1a", 0, 0, 0], ["Sn", "2d", "1/3", "2/3", 0.5]], "relaxed_in": "r²SCAN", "starting_structure": "a calculated one from the Alexandria database"}, "ground_state": {"method": "r²SCAN", "program": "dft", "energy_above_hull_meV_per_atom": 0}, "notes_on_the_results": {"notes": ["By their coarse meshes of k-points, the list's energies can be several meV off.", "The crystal's relaxation began in space group Amm2 with 9 atoms in the primitive cell, and ended within 0.03 Å of the higher symmetry of space group P-62m.", "This is the lowest state found from 11 collinear starts. The list's distances and energies, per La, are from rougher runs with fewer k-points, on the structure relaxed from parallel spins. With the two compared states relaxed and with the full k-points, the best other state lies 26 meV per La higher. The list leaves out further states, from +27 up."]}}